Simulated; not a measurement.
{"formula": "Ac2CdOsO8", "space_group": "P-1", "property": "relaxed structure and formation energy", "method": {"name": "r²SCAN", "program": "dft", "known_error": "On oxides and halides in our tests, it missed measured formation enthalpies by 0.07 eV per atom and volumes by 1% on average."}, "notes": ["The values with spin–orbit coupling rest on a further run, with no atom moved. All the others leave it out.", "The hull is built from a list of measured and predicted phases of these elements, in the same method. Most of those were relaxed by a learned potential and then loosely by DFT, which in a few left the potential's cell as it was.", "In our tests the cohesive energies of 22 transition metals missed by 0.4 eV per atom on average, and a compound carries its elements' errors in proportion.", "A label such as O1 counts that element's sites, in the structure's order.", "The formation energy is relative to hcp Cd, fcc Ac, hcp Os and O₂ molecules.", "Our list of phases has no other structure of this formula, so none was compared.", "Actinium has no stable isotope, so this crystal is radioactive.", "The gap of an oxide of Zn, Cd, In or tetravalent Sn in r²SCAN is often half the real one."], "caution": "Some of these results are doubtful; see the notes after them.", "structure": {"cell": {"a": 4.29, "b": 5.504, "c": 7.36, "alpha": 94.51, "beta": 89.13, "gamma": 94.19}, "sites": [["Cd", "1a", 0, 0, 0], ["Ac", "2i", 0.308, 0.5086, 0.7547], ["Os", "1b", 0, 0, 0.5], ["O", "2i", 0.2212, 0.7846, 0.3539], ["O", "2i", 0.2385, 0.9626, 0.7042], ["O", "2i", 0.2277, 0.3371, 0.0559], ["O", "2i", 0.2594, 0.2691, 0.4434]], "relaxed_in": "r²SCAN", "before_relaxation": {"source": "a calculated one from the Alexandria database", "space_group": "P-1", "cell": {"a": 4.83, "b": 5.181, "c": 7.793, "alpha": 93.26, "beta": 92.39, "gamma": 94.62}, "sites": [["Cd", "1a", 0, 0, 0], ["Ac", "2i", 0.4154, 0.4736, 0.7486], ["Os", "1b", 0, 0, 0.5], ["O", "2i", 0.135, 0.7399, 0.3543], ["O", "2i", 0.2058, 0.9043, 0.6951], ["O", "2i", 0.2868, 0.3102, 0.0239], ["O", "2i", 0.295, 0.2352, 0.453]]}}, "values": {"formation_energy_eV_per_atom": -2.164, "energy_above_hull_meV_per_atom": 29, "cohesive_energy_eV_per_atom": 5.41, "band_gap_eV": 1.18, "gap_is_direct": true, "least_direct_gap_eV": 1.18, "density_g_per_cm3": 8.5, "volume_Å3_per_atom": 14.4, "magnetic_order": "none", "formation_energy_with_spin_orbit_eV_per_atom": -2.16, "band_gap_with_spin_orbit_eV": 1.11, "least_direct_gap_with_spin_orbit_eV": 1.11, "dimensions_of_bonding": 3, "is_polar": false, "nearest_neighbours_Å": {"Os–O": 1.84, "Cd–O": 2.05, "Ac–O": 2.49}, "neighbours": {"Cd": "4 O (2 at 2.05 and 2 at 2.39 Å, the nearest two 180° apart) [CdO₄ square, uneven bonds]", "Ac": "9 O at 2.49 to 2.99 Å [1 more O at 3.22 Å]", "Os": "6 O (2 at 1.84 and 4 at 1.86 Å) [OsO₆ octahedron, angles 87 to 93°]", "O1 and O4": "1 Os at 1.84 to 1.86 Å and 2 Ac at 2.56 to 2.78 Å", "O2": "1 Os at 1.86 Å, 1 Cd at 2.39 Å and 2 Ac at 2.59 and 2.99 Å", "O3": "1 Cd at 2.05 Å and 3 Ac (1 at 2.49, 1 at 2.51 and 1 at 2.82 Å)"}, "shortest_distances_of_other_pairs_Å": {"Ac–Os": 3.44, "Cd–Ac": 3.46, "Cd–Os": 3.68}, "lowest_mixture_of_other_formulas": [{"formula": "Ac3Os2O10", "space_group": "C2/m", "share_of_atoms": 0.625, "formation_energy_eV_per_atom": -2.552, "structure_is_by_analogy": true}, {"formula": "CdO", "space_group": "Fm-3m", "share_of_atoms": 0.167, "formation_energy_eV_per_atom": -1.257, "structure_is_from": "the Materials Project"}, {"formula": "Ac2O2(O2)", "space_group": "C2/m", "share_of_atoms": 0.125, "formation_energy_eV_per_atom": -3.087, "structure_is_by_analogy": true}, {"formula": "O2", "space_group": "C2/m", "share_of_atoms": 0.083, "formation_energy_eV_per_atom": -0.028, "structure_is_from": "the Materials Project"}], "energy_above_that_mixture_meV_per_atom": 29}, "notes_on_the_results": {"notes": ["DFT reaches this structure both by itself and after a learned potential has taken the relaxation's first steps. No distortion of lower symmetry was looked for, except any that an order of spins or orbitals brings, so the crystal may be unstable against one.", "The crystal's relaxation moved far from the starting structure.", "Through its 4 O, Cd shares edges with 4 Ac, and corners with 2 Ac and 2 Os. Through its 9 O, Ac shares a face with 1 Os, edges with 2 Cd and 5 Ac, and corners with 1 Cd, 2 Ac and 3 Os. Through its 6 O, Os shares faces with 2 Ac, and corners with 2 Cd and 6 Ac.", "No moments survive from a start with parallel spins.", "The band gap is direct, at the zone-boundary point k = (0, 0.5, −0.5). The conduction bands are as low at Γ, to within 0.01 eV. Here k is in the reciprocal axes of the conventional cell."]}, "run_times": {"relaxation_and_ground_state": ["The learned potential PET-MAD, first guess at the structure, which DFT may not use (12 atoms): 12 s on 4 vCPUs (Intel Xeon).", "r²SCAN single point, 3 runs (12 atoms): from 17 s (36 k-points) to 1.7 min (60 k-points, spin-polarised) on 4 vCPUs (Intel Xeon), summing to 3.1 min.", "r²SCAN single point (12 atoms, 240 k-points): 27 s on 16 vCPUs (Intel Xeon).", "r²SCAN relaxation, 3 runs (12 atoms): from 9 s (36 k-points, 2 steps) to 84 s (36 k-points, 14 steps) on 16 vCPUs, summing to 1.9 min.", "r²SCAN single point with band energies (12 atoms, 60 k-points, bands at 193 k-points): 21 s on 16 vCPUs (Intel Xeon).", "r²SCAN single point with band energies (12 atoms, 60 k-points, bands at 52 k-points): 35 s on 4 vCPUs (Intel Xeon).", "r²SCAN+SOC single point with band energies (12 atoms, 36 k-points, bands at 12 k-points): 55 s on 16 vCPUs (Intel Xeon).", "Together these used 73 vCPU-minutes."]}}